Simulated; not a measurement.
{"formula": "Ti3O3N2", "space_group": "Cm", "property": "Seebeck coefficient against doping and temperature", "of": {"carriers": "holes"}, "method": {"name": "Boltzmann equation at a constant relaxation time, on HSE06's bands with spin–orbit coupling, as our own script fitted them to its levels and r²SCAN's", "program": "The DFT code and BoltzTraP2 26.3.1", "known_error": "In our only tests with gaps over 1 eV in r²SCAN, on three oxides and TiCoSb, whose gaps reach 2.2 eV, it fell short of all 14 measured coefficients, typically by a third. Our checks add no k-points between the lines that a note describes, so a value can occasionally be off by several times what they show, above all where many bands cross near an edge, as in a supercell."}, "notes": ["Each mass is that of one parabolic band with as many holes and the same conductivity or Seebeck coefficient.", "The values without an axis are for grains of all orientations side by side. In so low a symmetry the axes are the conductivity's principal ones, which are found anew at each doping and temperature.", "While one sign of carrier conducts, the coefficient depends on how the relaxation time changes with energy, and not on its length. The second set of values has scattering in proportion to the density of states, which in doped crystals missed measurements by more, nearly always falling short, and sometimes had the wrong sign.", "Doping only moves the Fermi level in the static crystal's bands, which is crude at 10²¹ per cm³. Phonon drag and polarons are left out, and whether the crystal can be so doped or so heated isn't calculated.", "The remaining notes are on the crystal's structure and ground state.", "The gap in r²SCAN is typically 20 to 30% too narrow, by our tests."], "caution": "Some of these results are doubtful; see the notes after them.", "values": {"net_doping_per_cm3": [1e+18, 1e+19, 1e+20, 1e+21], "seebeck_coefficient_microvolt_per_K": {"300 K": [611, 414, 233, 99], "600 K": [748, 550, 356, 183], "900 K": [815, 617, 420, 232]}, "seebeck_coefficient_with_scattering_by_density_of_states_microvolt_per_K": {"300 K": [511, 314, 126, 17], "600 K": [640, 442, 248, 94], "900 K": [730, 531, 336, 169]}, "seebeck_coefficient_by_axis_microvolt_per_K": {"best conducting": {"300 K": [615, 419, 237, 108], "600 K": [765, 567, 373, 202], "900 K": [835, 637, 440, 252]}, "second": {"300 K": [578, 381, 200, 78], "600 K": [716, 518, 324, 159], "900 K": [787, 588, 392, 208]}, "third": {"300 K": [679, 481, 288, 98], "600 K": [742, 544, 345, 147], "900 K": [776, 577, 379, 181]}}, "conductivity_over_relaxation_time_1e18_per_ohm_m_s": {"300 K": [0.016, 0.16, 1.5, 9.7], "600 K": [0.0099, 0.099, 0.96, 8.1], "900 K": [0.0079, 0.079, 0.78, 7.2]}, "conductivity_over_relaxation_time_by_axis_1e18_per_ohm_m_s": {"best conducting": {"300 K": [0.026, 0.26, 2.4, 16], "600 K": [0.017, 0.17, 1.6, 14], "900 K": [0.015, 0.15, 1.5, 14]}, "second": {"300 K": [0.017, 0.17, 1.4, 7.0], "600 K": [0.0078, 0.077, 0.74, 5.5], "900 K": [0.0054, 0.054, 0.53, 4.6]}, "third": {"300 K": [0.0065, 0.065, 0.68, 6.3], "600 K": [0.005, 0.05, 0.5, 4.3], "900 K": [0.0036, 0.036, 0.35, 3.1]}}, "fermi_level_below_the_valence_band_top_eV": {"300 K": [-0.11, -0.05, 0.01, 0.1], "600 K": [-0.31, -0.2, -0.07, 0.06], "900 K": [-0.54, -0.36, -0.18, 0.01]}, "conductivity_mass_in_electron_masses": {"300 K": [1.7, 1.7, 1.9, 2.9], "600 K": [2.9, 2.9, 2.9, 3.5], "900 K": [3.6, 3.6, 3.6, 3.9]}, "seebeck_mass_in_electron_masses": {"300 K": [2.5, 2.5, 2.7, 3.5], "600 K": [3.6, 3.6, 3.7, 4.1], "900 K": [4.0, 4.0, 4.1, 4.2]}, "highest_power_factor_over_relaxation_time_1e10_W_per_m_K2_s": {"300 K": 10, "600 K": 27, "900 K": 39}, "doping_at_that_power_factor_per_cm3": {"300 K": 4e+20, "600 K": 1e+21, "900 K": 1e+21}, "seebeck_coefficient_at_that_power_factor_microvolt_per_K": {"300 K": 140, "600 K": 183, "900 K": 232}, "gap_of_these_bands_eV": 2.84}, "structure": {"cell": {"a": 9.694, "b": 3.821, "c": 9.836, "beta": 90.53}, "sites": [["Ti", "2a", 0, 0, 0], ["Ti", "2a", 0.0014, 0, 0.3748], ["Ti", "2a", 0.0543, 0, 0.6832], ["Ti", "2a", 0.6549, 0, 0.1916], ["Ti", "2a", 0.7138, 0, 0.4907], ["Ti", "2a", 0.7195, 0, 0.8739], ["O", "2a", 0.5389, 0, 0.0047], ["O", "2a", 0.6077, 0, 0.6855], ["O", "2a", 0.807, 0, 0.0492], ["O", "2a", 0.8089, 0, 0.3159], ["O", "2a", 0.8961, 0, 0.8117], ["O", "2a", 0.9017, 0, 0.5518], ["N", "2a", 0.0918, 0, 0.1791], ["N", "2a", 0.1591, 0, 0.8622], ["N", "2a", 0.1647, 0, 0.5137], ["N", "2a", 0.5487, 0, 0.3611]], "relaxed_in": "r²SCAN", "starting_structure": "a calculated one from the Alexandria database"}, "ground_state": {"method": "r²SCAN", "program": "dft", "energy_above_hull_meV_per_atom": 10, "magnetic_order": "none"}, "notes_on_the_results": {"notes": ["The bands are r²SCAN's, corrected by a fit to HSE06's own levels at 41 k-points. Near the edges the fit misses a point that is left out of it by about 6 meV, on average.", "The bands have a gap of 2.84 eV, against a gap of 1.96 eV in r²SCAN with spin–orbit coupling.", "Within 0.3 eV of their top, the valence bands have maxima at Γ (one valley), at a point near k = (0, 0.2, 0) (2 valleys, 0.05 eV lower), at a point near k = (0.99, 0.23, −0.5) (2 valleys, in one spin–orbit branch, 0.16 eV lower), at a point near k = (0, 0.09, 0) (2 valleys, 0.19 eV lower) and further off at other points. Here k is in the reciprocal axes of the conventional cell. Valleys with a barrier of under 15 meV between them count as one. Where the coupling parts the spins, a valley that is named for a point may lie beside it. Where two bands cross, the interpolation can make the crossing look like a valley.", "The sums count the calculated bands' states within 1.2 eV of the band edges, with BoltzTraP2's limit on the Fermi function's argument (fd._FD_XMAX) set to 60. For the second set, our script finds the mean squared velocity at each energy in bins of 0.005 meV, on up to eight randomly shifted k-meshes.", "BoltzTraP2 interpolated the bands from 606 k-points that symmetry leaves distinct, and misses further points near the edges by about 1 meV. The crystal's lattice planes lie up to 9.8 Å apart, so each k-point near a band edge was put on a line of 12 across the zone, at right angles to those planes. As a check, the sums were repeated with lines of half as many, and with a Fourier series that is smoother from one line to the next, each time with other random shifts. That changes the given tables of Seebeck coefficients and conductivities by 3% or less, with a coefficient's size taken as at least 86 μV/K and at most 500.", "The highest power factor is sought among the dopings of 10¹⁷ to 10²¹ per cm³ that give the coefficient the carriers' own sign, and leave the Fermi level within 0.5 eV of the gap. At 600 and 900 K it is still rising at one of those limits."]}, "run_times": {"this_property": ["r²SCAN+SOC single point with band energies, 4 runs (16 atoms, 48 k-points): from 16 s (bands at 11 k-points) to 43 s (bands at 98 k-points) on 16 vCPUs (AMD EPYC), summing to 2.1 min.", "Gaussian-process model of a hybrid's correction to the bands, 3 runs: 2 to 3 s each on 4 vCPUs (Intel Xeon), summing to 7 s.", "HSE06+SOC single point with band energies, 2 runs (16 atoms, 24 k-points, light settings): 2.2 min (bands at 12 k-points) and 2.5 min (bands at 18 k-points) on 16 vCPUs (AMD EPYC).", "r²SCAN+SOC single point with band energies, 4 runs (16 atoms, 48 k-points): from 1.7 min to 3.9 min (both of those: bands at 100 k-points) on 16 vCPUs (Intel Xeon), summing to 9.8 min.", "BoltzTraP2, band interpolation and Boltzmann transport, 3 runs (16 atoms, 22 bands): from 18 s (306 irreducible k-points) to 30 s (606 irreducible k-points) on 4 vCPUs (AMD EPYC), summing to 78 s.", "BoltzTraP2, band interpolation and search for valleys (16 atoms, 22 bands, 213 irreducible k-points): 2 s on 4 vCPUs (AMD EPYC).", "Together these used 4.5 vCPU-hours."]}}